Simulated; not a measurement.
{"formula": "YAu2ZnAl", "space_group": "I-4m2", "property": "orbital make-up of the electronic states", "method": {"name": "r²SCAN, with Löwdin's projections of the states", "program": "our DFT code", "known_error": "In our tests on 61 crystals, our DFT code and VASP agreed within 0.05 eV on a centre and 1 point on a share nine times in ten, but another choice of orbitals often changes a share by 10 to 60% of itself, and typically moves a centre by 0.1 eV, or by 0.3 for an early metal's d and 0.7 for a metal's p."}, "notes": ["Our DFT code projects the states on free atoms' orbitals, made orthogonal by Löwdin's method, and our own script averages over energy, so counts and shares are approximate.", "A shell's centre is the mean energy of the middle 80% of its filled states, over all its element's atoms, and its marks are the means around their 10% and 90% points. Its count includes its share of the bonds, so a formally empty shell has one too.", "In our tests against measurement (in arXiv:1505.05245 and arXiv:2007.11150), r²SCAN put the d states of Zn and Cd 1.6 to 3.2 eV too high.", "Energies are from the Fermi level, and states are counted down to −12 eV, or −17 for Y 4d, Zn 3d and Al 3p. A shell may have gaps between its marks, so its centre is a mean and needn't be a level. Weight in a distant band can pull a mark far out, and the centre too.", "Densities of states are of both spins, and are converged to about 5%, except beside narrow peaks and in dips. Those at the Fermi level are averaged over about 0.1 eV, so beside a steep edge they take in its tail.", "The rest of the states lies in shells that aren't named, such as most elements' outer s, or in no orbital, as between the atoms. Most metals' empty p shells aren't projected on, so their neighbours' counts and shares take in part of that weight.", "The d shell of Y is wide enough to take in part of the neighbours' states, so its weight in the filled states and at the Fermi level can be too high.", "These states are calculated without spin–orbit coupling, which would split Au 5d."], "values": {"filled_shells": {"Y 4d": {"electrons_per_atom": 2.1, "centre_eV": -2.61, "lower_mark_eV": -6.4, "upper_mark_eV": -0.3}, "Au 5d": {"electrons_per_atom": 9.6, "centre_eV": -5.37, "lower_mark_eV": -6.6, "upper_mark_eV": -4.2}, "Zn 3d": {"electrons_per_atom": 10.0, "centre_eV": -7.64, "lower_mark_eV": -7.9, "upper_mark_eV": -6.5}, "Al 3p": {"electrons_per_atom": 2.7, "centre_eV": -3.64, "lower_mark_eV": -7.6, "upper_mark_eV": -0.5}}, "states_at_the_fermi_level_per_eV_per_atom": 0.47, "mean_states_per_eV_per_atom_in_ranges_from_the_fermi_level": {"−1.5 to 0 eV": 0.42, "−0.3 to 0 eV": 0.47, "0 to 0.3 eV": 0.48, "0 to 1.5 eV": 0.39}, "shares_at_the_fermi_level_percent": {"Y 4d": 35, "Al 3p": 26, "Au 5d": 7, "the rest": 31}, "states_at_the_fermi_level_per_eV_per_atom_of_its_element": {"Y 4d": 0.82, "Au 5d": 0.087, "Zn 3d": 0.009, "Al 3p": 0.61}}, "structure": {"cell": {"a": 3.973, "c": 12.303}, "sites": [["Y", "2a", 0, 0, 0], ["Au", "4e", 0, 0, 0.3883], ["Zn", "2c", 0, 0.5, 0.25], ["Al", "2d", 0, 0.5, 0.75]], "relaxed_in": "r²SCAN", "starting_structure": "a calculated one from the Alexandria database"}, "ground_state": {"method": "r²SCAN", "program": "our DFT code", "energy_above_hull_meV_per_atom": 29, "magnetic_order": "none"}, "notes_on_the_results": {"notes": ["Within 1.5 eV of the Fermi level the density of states, per eV and atom and averaged over about 0.1 eV, is highest (0.51) at +0.40 eV. It stays above half of that from −2.33 to +1.18 eV, which reaches beyond those 1.5 eV. Within 1.5 eV of the Fermi level it is lowest (0.25) at +1.25 eV."]}, "run_times": {"this_property": ["Our DFT code, r²SCAN single point with density of states (5 atoms, 9×9×9 k-mesh, 17×17×17 k-mesh for the density of states): 56 s on 4 vCPUs (AMD EPYC)."]}}